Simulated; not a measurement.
{"formula": "CsBiGeCl6", "space_group": "P312", "property": "spin–orbit splittings at the band edges", "method": {"name": "r²SCAN with spin–orbit coupling", "program": "dft", "known_error": "In our tests on 11 semiconductors with no atom heavier than tellurium, r²SCAN's split-off energies were typically 5% under the measured ones (in Carrier and Wei, arXiv:cond-mat/0403409), while its gaps are usually too narrow, and its spin splittings have had only one test against measurement (Sakano et al., arXiv:1205.3005)."}, "notes": ["The bands, and so the gap, were made self-consistent with spin–orbit coupling, with no atom moved.", "Coordinates of k are in the reciprocal axes of the conventional cell.", "The remaining notes are on the crystal's structure and ground state.", "Without spin–orbit coupling, the gap in r²SCAN+rVV10 of a compound of Pb, Bi or Po can be far wider than the real one, as it is in PbTe and Bi₂Te₃.", "With spin–orbit coupling a gap in r²SCAN+rVV10 is usually too narrow, so it needn't be nearer the real one than the gap without."], "structure": {"cell": {"a": 6.964, "c": 7.587}, "sites": [["Cs", "1a", 0, 0, 0], ["Ge", "1d", "1/3", "2/3", 0.5], ["Bi", "1f", "2/3", "1/3", 0.5], ["Cl", "6l", 0.3729, -0.0052, 0.7076]], "relaxed_in": "r²SCAN+rVV10", "starting_structure": "a guess, made by putting other elements into a known structure and scaling its cell"}, "values": {"r²SCAN_gap_without_the_coupling_eV": 3.48, "r²SCAN_gap_with_the_coupling_eV": 2.66, "valence_top_at": "near k = (0.67, −0.33, 0.42)", "conduction_bottom_at": "near k = (0.04, 0.04, 0.5)", "valence_spin_splitting_meV": 4, "conduction_spin_splitting_meV": 43, "conduction_spin_splitting_coefficient_α_eV_Å": 0.29}, "ground_state": {"method": "r²SCAN+rVV10", "program": "dft", "energy_above_hull_meV_per_atom": 69, "magnetic_order": "none"}, "notes_on_the_results": {"notes": ["Without the coupling, the conduction edge at A has three levels within 615 meV. With it, the second pair of levels there lies 1.39 eV higher than the first, and the third 1.87 eV higher. The closest fit to one threefold level has a split-off energy of 1.55 eV. That doesn't count as a value, since levels so far apart may be unrelated, and fit by chance.", "Without the coupling, the valence edge isn't a threefold level that lies clear of the other bands, so it gets no split-off energy.", "Spins at the valence edge: the band's two branches lie 3.8 meV apart. The edge is a valley away from the k-points at which time reversal makes them meet, so it has no linear coefficient.", "Spins at the conduction edge: the band's two branches lie 43 meV apart. The edge lies 0.075 Å⁻¹ from A, where time reversal makes them meet, and 8.3 meV lower than the band there. Near A they part by 2αk, with a linear coefficient α of 0.29 eV Å across [0 0 1] and next to nothing along it. The spins point towards the point or away from it, in a radial pattern. Their component along any one axis makes up at most 50% of their squared length, with each direction of k weighted by its splitting squared. Rashba's pattern makes up 0% of the spins' squared length, with the same weights."]}, "run_times": {"this_property": ["r²SCAN single point, 2 runs (9 atoms): 7 s (48 k-points) and 21 s (150 k-points) on 4 vCPUs (Intel Xeon).", "r²SCAN single point with band energies, 2 runs (9 atoms, 48 k-points): 15 s (bands at 10 k-points) and 16 s (bands at 34 k-points) on 4 vCPUs (Intel Xeon).", "r²SCAN+SOC single point with band energies (9 atoms, 48 k-points, with a search for the band edges over many further k-points): 37 s on 16 vCPUs (Intel Xeon).", "Together these used 14 vCPU-minutes."]}}